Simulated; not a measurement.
{"formula": "AgGaSe2", "space_group": "I-42d", "property": "point defect", "of": {"defect": "Ag vacancy"}, "method": {"name": "HSE06 supercell at one k-point, with the atoms held where r²SCAN+rVV10 left them after a search in PBEsol, and corrected for its size", "program": "VASP 6.6.1, with our DFT code for the band gap and the permittivities, and pydefect 0.10.1 for the correction"}, "notes": ["Charges from +1 to −1 were calculated, in a supercell of 48 atoms whose images lie 10.9 Å apart. There, at one mean-value k-point, away from Γ, VASP relaxed six defect structures with PBEsol, and then, with r²SCAN+rVV10, the best at each charge that the defect held. A relaxation stops, often at its first step in the second functional, once it is predicted to gain under 4 meV more in the first or 8 meV in the second, and that gain is counted. One that runs out of steps may have up to 50 meV left. The size correction (after Kumagai and Oba) uses a static permittivity of 10.4.", "A shallow level's depth isn't the hybrid's own, since the model takes its mass and permittivity from the study in r²SCAN.", "The remaining notes are on the crystal's structure and ground state.", "r²SCAN+rVV10 puts Cu's and Ag's filled d levels too high, so such a compound's gap is typically 0.6 to 1.1 eV too narrow, and can close."], "caution": "Some of these results are doubtful; see the notes after them.", "values": {"host_band_gap_eV": 1.44, "stable_charges": [0, -1], "transition_levels": [{"charges": "0/-1", "above_valence_band_eV": 0.05, "below_conduction_band_eV": 1.39, "kind": "shallow acceptor"}]}, "structure": {"cell": {"a": 5.989, "c": 10.916}, "sites": [["Ag", "4a", 0, 0, 0], ["Ga", "4b", 0, 0, 0.5], ["Se", "8d", 0.2813, 0.25, 0.125]], "relaxed_in": "r²SCAN+rVV10", "starting_structure": "a calculated one from the Open Quantum Materials Database"}, "ground_state": {"method": "r²SCAN+rVV10", "program": "our DFT code", "energy_above_hull_meV_per_atom": 0, "magnetic_order": "none"}, "notes_on_the_results": {"notes": ["VASP then ran HSE06 on two of the defect's structures and on the perfect cell, with the atoms held. Those are the states that were stable in r²SCAN or might become so, and the hybrid hasn't tested any other charge. The valence-band top is the perfect cell's highest level, moved by r²SCAN's step from its k-point to the true top, and the gap of 1.4 eV is HSE06's by our DFT code.", "As the Fermi level rises through the gap, the defect's charge goes from 0 to −1. (0/−1) is shallow: no deeper state of its hole was found, and a hydrogen-like model with a calculated band mass of 0.39 free-electron masses binds it by roughly 0.048 eV. No positive state was found to be stable in the gap.", "Counting from the valence-band top, the study from r²SCAN+rVV10's energies, in the same gap, has (0/−1) shallow, about 0.048 eV from the valence-band top by a hydrogen-like model.", "At a charge of −1, its 4 nearest Se (at first 2.63 Å away) move about 0.2 Å inwards.", "In HSE06 some of the charge is in a band at a charge of 0, so that state is left out.", "These further numbers aren't settled. A state at a charge of 0 isn't counted, since some of the charge is in a band. If it is counted, then by HSE06's own states, at 0 and −1, (0/−1) lies 0.01 eV inside the valence band. The energy of so spread a hole depends on the cell. At its one k-point, the perfect crystal's highest filled level lies 0.24 eV below the valence-band top, and the hole gains up to 0.11 eV by exchange with itself.", "The remaining notes are on the crystal's structure and ground state.", "The crystal's relaxation began in space group Cc with 8 atoms in the primitive cell, and ended within 0.03 Å of the higher symmetry of space group I-42d.", "An estimate puts this formula's other structure higher. It rests on a stored DFT result in our DFT code's r²SCAN+rVV10."], "on_the_method": {"known_error": "This sort of defect wasn't checked systematically, but donors' levels deeper than 0.1 eV were 0.3 eV from measured ones on average, and anion vacancies' 0.5 eV."}}, "run_times": {"this_property": ["Our DFT code, r²SCAN single point, 2 runs (8 atoms): 10 s (60 k-points) and 26 s (200 k-points) on 4 vCPUs (AMD EPYC).", "Our DFT code, r²SCAN single point with band energies (8 atoms, 120 k-points, bands at 172 k-points): 15 s on 16 vCPUs (AMD EPYC).", "Our DFT code, r²SCAN single point with band energies, 2 runs (8 atoms): 17 s (5×5×5 k-mesh, bands at 4 k-points) and 19 s (120 k-points, bands at 5 k-points) on 4 vCPUs (AMD EPYC).", "Our DFT code, HSE06 single point with band energies (8 atoms, 75 k-points, bands at 3 k-points): 1.8 min on 16 vCPUs (AMD EPYC).", "Our DFT code, r²SCAN DFPT Γ-point phonons, permittivity and Born charges with their ground state (8 atoms, 120 k-points, further k-points of its own for the field's response): 1.8 min on 16 vCPUs (AMD EPYC).", "pydefect, finite-size charge corrections, 6 runs: 2 to 3 s each on 4 vCPUs, summing to 13 s.", "Its runs, timed or not, include those on the perfect crystal, and the semilocal search for the defect's structures."]}}